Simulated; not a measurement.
{"formula": "Sr2DyNbO6", "space_group": "P2_1/c", "property": "orbital make-up of the electronic states", "method": {"name": "r²SCAN, with Löwdin's projections of the states", "program": "our DFT code", "known_error": "In our tests on 61 crystals, our DFT code and VASP agreed within 0.05 eV on a centre and 1 point on a share nine times in ten, but another choice of orbitals often changes a share by 10 to 60% of itself, and typically moves a centre by 0.1 eV, or by 0.3 for an early metal's d and 0.7 for a metal's p."}, "notes": ["Our DFT code projects the states on free atoms' orbitals, made orthogonal by Löwdin's method, and our own script averages over energy, so counts and shares are approximate.", "A shell's centre is the mean energy of the middle 80% of its filled states, over all its element's atoms, and its marks are the means around their 10% and 90% points. Its count includes its share of the bonds, so a formally empty shell has one too.", "What a shell has below the lowest energy that is counted, as in the 2s bands of N, O and F, is left out, so its count can be short.", "Energies are from the valence-band top, and states are counted down to −12 eV. A shell may have gaps between its marks, so its centre is a mean and needn't be a level. Weight in a distant band can pull a mark far out, and the centre too.", "The shares of the highest filled and the lowest empty state are means over any states that are degenerate with them. Those within 0.3 eV can differ, since a flatter band nearby can outweigh that state.", "The rest of the states lies in shells that aren't named, such as most elements' outer s, or in no orbital, as between the atoms. Most metals' empty p shells aren't projected on, so their neighbours' counts and shares take in part of that weight.", "The empty d shell of Sr is projected on for the shares, and not for the counts.", "The d shells of Sr and Dy are wide enough to take in part of the neighbours' states, so their weight in the filled states can be too high.", "The remaining notes are on the crystal's structure and ground state.", "Dy is calculated as trivalent, with its 4f electrons held in the core, so their moment and levels are left out. Its PAW file is pslibrary's, regenerated with an added f projector that was set by agreement with VASP.", "The gap in r²SCAN is usually too narrow, but the 4f levels that are left out, above all Pr's and Tb's, can really lie inside a wide gap, and make the real one narrower still."], "structure": {"cell": {"a": 5.806, "b": 5.887, "c": 10.067, "beta": 125.01}, "sites": [["Sr", "4e", 0.2583, 0.0375, 0.7496], ["Dy", "2a", 0, 0, 0], ["Nb", "2d", 0.5, 0, 0.5], ["O", "4e", 0.1837, 0.0243, 0.2654], ["O", "4e", 0.2676, 0.6968, 0.0416], ["O", "4e", 0.351, 0.2253, 0.0453]], "relaxed_in": "r²SCAN", "starting_structure": "a calculated one from the Open Quantum Materials Database"}, "values": {"filled_shells": {"Dy 5d": {"electrons_per_atom": 1.3, "centre_eV": -2.15, "lower_mark_eV": -3.6, "upper_mark_eV": -0.7}, "Nb 4d": {"electrons_per_atom": 2.5, "centre_eV": -3.09, "lower_mark_eV": -3.7, "upper_mark_eV": -2.3}, "O 2p": {"electrons_per_atom": 5.0, "centre_eV": -1.49, "lower_mark_eV": -3.3, "upper_mark_eV": -0.2}}, "shares_within_0.3_eV_of_the_valence_band_top_percent": {"O 2p": 95, "Sr 4d": 2, "Dy 5d": 1, "the rest": 2}, "shares_within_0.3_eV_of_the_conduction_band_bottom_percent": {"Nb 4d": 64, "Dy 5d": 18, "O 2p": 10, "Sr 4d": 5, "the rest": 3}, "shares_of_the_highest_filled_state_percent": {"O 2p": 96, "Sr 4d": 1, "the rest": 3}, "shares_of_the_lowest_empty_state_percent": {"Nb 4d": 63, "Dy 5d": 22, "O 2p": 8, "Sr 4d": 5, "the rest": 2}}, "ground_state": {"method": "r²SCAN", "program": "our DFT code", "energy_above_hull_meV_per_atom": 0, "magnetic_order_without_4f_moments": "none"}, "run_times": {"this_property": ["Our DFT code, r²SCAN single point with density of states, 2 runs (20 atoms, 75 k-points, 700-point k-mesh for the density of states): 34 to 51 s each on 16 vCPUs (AMD EPYC).", "Of these, the runs added for the analysis of the shells (methods run: r²SCAN) used 9.1 vCPU-minutes.", "Of these, the runs added for the analysis of the band edges (methods run: r²SCAN) used 14 vCPU-minutes.", "A calculation may also rest on runs that weren't added for it."]}}